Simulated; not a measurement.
{"material": "amorphous Si₄₄H₃₃N₂₃ at 2.417 g/cm³", "nominal_atomic_percent": {"H": 33.0, "N": 23.0, "Si": 44.0}, "how_its_cells_were_made": "Learned potentials (NEPs) cooled 6 melts of about 130 atoms (starting temperature 2900 to 3300 K) at 7.3 to 110 K/ps, at the stated density. Of several coolings of each, the amorphous one of lowest energy was annealed by the learned potential PET-MAD. The amorphous ones were 5 from NEP89 and 1 from the NEP fitted to PBEsol. VASP, in r²SCAN+rVV10 without spin, then relaxed each glass's atoms at 0 K. Springs hindered gas molecules from forming while it was hot. The density is an input. So fast a quench leaves far more dangling bonds than a real film has, and the composition may really crystallise or unmix.", "cell": "Number 4 of 6. One cell's values scatter about the glass's.", "atoms_in_the_cell": {"H": 42, "N": 30, "Si": 57}, "structure": {"method": "A learned potential's quench, last relaxed in r²SCAN+rVV10 by our DFT code.", "cubic_cell_side_angstrom": 11.234, "positions_angstrom": {"H": [[5.02, 2.93, 5.91], [6.03, 9.13, 1.41], [0.77, 2.81, 2.64], [7.53, 1.5, 4.96], [6.59, 6.57, 7.3], [0.03, 5.03, 7.62], [1.79, 10.93, 1.73], [6.8, 6.89, 1.93], [4.8, 10.31, 0.27], [3.01, 8.95, 11.01], [6.25, 0.67, 9.84], [9.1, 11.15, 4.72], [1.6, 11.06, 5.98], [1.86, 2.53, 0.57], [8.84, 10.49, 10.54], [7.79, 9.88, 5.69], [3.18, 9.18, 1.7], [10.21, 1.93, 5.45], [1.6, 7.34, 2.45], [9.67, 8.2, 5.86], [3.77, 6.94, 2.77], [8.46, 5.51, 6.58], [5.96, 10.74, 7.14], [2.34, 8.73, 6.22], [1.97, 6.72, 7.47], [10.13, 1.33, 0.77], [4.78, 8.02, 7.08], [0.11, 6.93, 8.86], [7.39, 8.84, 0.24], [4.36, 0.98, 6.82], [3.19, 0.41, 1.41], [0.44, 9.38, 5.64], [2.13, 8.5, 3.81], [0.24, 10.83, 7.25], [2.26, 1.8, 7.4], [4.16, 3.34, 0.1], [10.2, 1.66, 10.1], [0.74, 1.12, 8.61], [4.62, 1.59, 4.53], [0.08, 3.67, 0.61], [9.4, 5.6, 8.77], [6.06, 4.8, 6.54]], "N": [[8.17, 4.67, 2.04], [8.92, 6.4, 4.19], [3.35, 2.96, 2.39], [0.41, 6.83, 0.23], [3.48, 6.61, 5.34], [4.71, 4.26, 4.37], [6.17, 6.5, 4.52], [9.56, 8.12, 10.26], [0.96, 10.42, 1.45], [2.94, 4.19, 6.6], [6.26, 2.63, 2.62], [0.67, 6.92, 5.15], [5.2, 4.96, 1.76], [7.51, 0.92, 0.84], [9.19, 7.3, 1.58], [9.43, 10.42, 1.97], [5.25, 8.47, 6.27], [5.87, 11.1, 3.1], [7.62, 4.01, 4.63], [3.0, 10.92, 3.76], [11.02, 5.54, 2.7], [10.56, 8.81, 3.43], [2.01, 2.08, 4.86], [4.74, 8.75, 3.68], [0.16, 0.32, 3.79], [1.9, 4.63, 4.18], [2.47, 5.26, 1.4], [10.49, 4.44, 5.21], [7.61, 8.73, 3.43], [8.98, 1.9, 3.02]], "Si": [[6.09, 1.1, 1.84], [7.62, 7.45, 4.59], [3.94, 6.12, 1.57], [9.32, 1.16, 9.01], [1.99, 3.06, 3.43], [7.83, 8.1, 10.26], [9.89, 1.08, 4.3], [4.76, 10.27, 6.42], [3.6, 1.23, 9.66], [9.03, 0.82, 1.6], [0.72, 10.62, 10.97], [4.62, 0.15, 4.31], [6.77, 5.55, 1.33], [1.2, 6.9, 9.88], [10.04, 9.75, 10.08], [1.67, 0.42, 4.63], [9.33, 5.9, 2.58], [10.88, 8.31, 5.02], [11.03, 10.3, 2.68], [1.07, 6.22, 1.69], [0.15, 3.58, 10.35], [7.0, 7.92, 6.79], [3.3, 4.92, 5.09], [7.47, 1.35, 10.38], [5.04, 3.02, 9.03], [6.12, 9.41, 2.85], [6.71, 6.06, 10.26], [1.84, 2.83, 6.43], [9.08, 8.79, 2.51], [7.16, 9.36, 8.55], [4.85, 3.62, 2.78], [4.74, 7.33, 10.97], [3.48, 10.37, 8.45], [8.84, 2.99, 7.71], [6.16, 4.84, 5.07], [3.17, 9.31, 3.16], [4.32, 0.48, 0.48], [2.08, 4.78, 9.86], [2.84, 3.65, 0.72], [2.07, 9.1, 9.83], [2.08, 7.28, 6.1], [1.24, 1.48, 9.96], [9.96, 6.87, 0.07], [4.83, 7.5, 4.84], [9.39, 4.86, 10.08], [10.2, 10.51, 7.91], [4.8, 6.45, 8.86], [10.93, 3.83, 6.82], [8.16, 10.64, 6.93], [5.4, 2.06, 7.01], [3.55, 4.56, 8.18], [0.39, 5.41, 4.32], [7.82, 3.24, 3.05], [7.42, 3.59, 9.61], [8.9, 5.02, 5.25], [5.04, 8.84, 9.28], [7.54, 1.56, 6.44]]}}, "density": {"method": "It's an input.", "g_per_cm3": 2.42}, "pressure": {"method": "The static pressure at that density, in r²SCAN+rVV10 by our DFT code.", "known_error": "It was within 1.5 GPa of VASP's in 19 films. It depends on the quench, and isn't a prediction of a deposited film's stress.", "gpa": 5.3}, "thermal_conductivity": {"method": "Calculated by the harmonic theory of Allen and Feldman, in r²SCAN+rVV10 without spin, by our plane-wave PAW DFT code. That relaxed the cell's atoms again at its volume, to 0.003 eV/Å, and found its force constants by perturbation theory, at 500 eV and the k-point (¼, ¼, ¼). They were interpolated to 4×4×4 wavevectors. The long-ranged forces of the Born charges are left out in this cell, and the levels there are smeared by 0.05 eV. A mode's diffusivity sums its couplings to the others by the heat flux, and we gave that sum's delta function a Gaussian's standard deviation of 1.5 meV, which is four spacings of the lower half of the modes. The modes have Bose–Einstein statistics, and the structure is frozen at every temperature. Anharmonicity, the long free paths of sound waves, any electrons' heat and a film's interfaces are left out.", "known_error": "It failed its check, and can read far too low. For 17 films of silicon nitride, silicon and carbon at room temperature, it gave a median 0.7 of the measured value, and 0.4 to 1.0 for eight in ten. It told them apart no better than one constant does. Hydrogenated silicon came out at a third of the measured value, and a bulk diamond-like carbon at under a tenth. Three carbon films read 0.8 to 1.5 at room temperature, and 0.4 to 0.9 at 100 K.", "cautions": ["Some of these results are doubtful; see the notes after them."], "at_300_k_w_per_m_k": 0.771, "along_x_y_and_z_at_300_k_w_per_m_k": [0.942, 0.791, 0.579], "by_temperature_w_per_m_k": {"100 K": 0.377, "150 K": 0.532, "200 K": 0.638, "250 K": 0.715, "300 K": 0.771, "400 K": 0.844, "500 K": 0.888, "600 K": 0.915}, "notes_on_the_results": {"cautions": ["In this cell, halving or doubling the Gaussian changes the value at 100 K by 11%.", "Its response to a field was very uneven, or off by over 10% by the program's estimate, so it was run again without the field."]}}, "run_times": ["r²SCAN+rVV10 relaxation, perturbation theory with a field and Allen–Feldman sums in our DFT code (129 atoms): 919 s on 16 vCPUs (AMD EPYC).", "r²SCAN+rVV10 relaxation, perturbation theory and Allen–Feldman sums in our DFT code (129 atoms): 789 s on 16 vCPUs (AMD EPYC)."]}